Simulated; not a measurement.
{"formula": "La3NSe2", "space_group": "C2/c", "property": "band gap", "method": {"name": "HSE06, without phonons or spin–orbit coupling", "program": "dft", "known_error": "In our tests HSE06 closed several narrow gaps, of up to 0.3 eV, and an optical one of 0.75 eV. A zero can also be false where the real crystal has a lower symmetry."}, "notes": ["The calculation keeps the crystal's symmetry, so it could miss a gap that needs orbitals or charges to order, or atoms to pair.", "The remaining notes are on the crystal's structure and ground state.", "The crystal's structure is within 0.1 Å of space group Immm."], "values": {"band_gap_eV": 0.0}, "structure": {"cell": {"a": 13.361, "b": 5.893, "c": 7.866, "beta": 107.12}, "sites": [["La", "4e", 0, 0.0008, 0.25], ["La", "8f", 0.1344, 0.5, 0.5673], ["N", "4e", 0, 0.4986, 0.25], ["Se", "8f", 0.1782, 0, 0.0892]], "relaxed_in": "r²SCAN+rVV10", "starting_structure": "a calculated one from the Alexandria database"}, "ground_state": {"method": "r²SCAN+rVV10", "program": "dft", "energy_above_hull_meV_per_atom": 77, "band_gap_eV": 0.0, "magnetic_order": "none"}, "run_times": {"this_property": ["HSE06 single point with band energies (12 atoms, 50 k-points, bands at 8 k-points): 38 s on 16 vCPUs (AMD EPYC)."]}}